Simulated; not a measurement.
{"material": "amorphous Si₇₇Zr₁₈B₅ oxynitride with 26% N", "nominal_atomic_percent": {"B": 1.82, "N": 16.54, "O": 47.07, "Si": 28.02, "Zr": 6.55}, "how_its_cells_were_made": "The learned potential PET-MAD-S 1.6 cooled 6 melts of about 98 atoms (starting temperature 4000 to 4400 K) at 110 to 120 K/ps, with its pressure corrected to DFT's, to 45% of their starting temperature, and then to 300 K in a few ps. VASP, in r²SCAN+rVV10 without spin, then relaxed each glass's atoms and volume at 0 K. Springs kept the hot anions from pairing. So fast a quench leaves more disorder than a real glass has, and the composition may really crystallise or unmix.", "caution": "Some of these results are doubtful; see the notes after them.", "cell": "Number 1 of 6. One cell's values scatter about the glass's.", "atoms_in_the_cell": {"B": 2, "N": 16, "O": 47, "Si": 28, "Zr": 6}, "structure": {"method": "A learned potential's quench, last relaxed in r²SCAN+rVV10 by our DFT code.", "cubic_cell_side_angstrom": 11.202, "positions_angstrom": {"B": [[2.06, 5.47, 9.31], [10.4, 1.89, 0.64]], "N": [[7.19, 5.05, 6.81], [10.23, 2.9, 1.74], [2.0, 4.46, 8.52], [1.08, 0.06, 5.63], [11.15, 9.97, 1.26], [5.99, 9.38, 9.77], [8.51, 6.88, 4.85], [7.43, 2.02, 2.04], [9.44, 0.85, 0.52], [5.8, 0.21, 3.87], [5.09, 8.62, 2.99], [8.46, 4.36, 3.51], [2.59, 7.2, 2.67], [2.86, 8.96, 0.76], [7.05, 0.34, 10.56], [3.6, 10.61, 4.47]], "O": [[10.26, 5.23, 9.92], [3.73, 2.5, 8.17], [10.35, 2.68, 4.51], [2.17, 6.54, 10.05], [9.57, 9.45, 4.42], [8.75, 9.49, 11.09], [6.34, 2.51, 7.7], [10.09, 10.93, 6.9], [11.02, 7.03, 0.56], [2.19, 8.66, 5.5], [2.25, 0.32, 1.58], [10.82, 7.38, 3.34], [8.53, 3.5, 8.64], [1.97, 10.85, 10.26], [5.66, 9.33, 5.71], [7.51, 10.78, 1.96], [5.64, 7.14, 7.6], [8.94, 7.12, 7.47], [5.09, 0.31, 8.58], [1.63, 6.2, 5.12], [8.56, 6.93, 10.41], [10.87, 7.88, 5.92], [0.76, 9.63, 7.87], [3.51, 9.06, 8.34], [3.75, 2.18, 3.94], [4.97, 6.94, 1.28], [8.26, 9.71, 8.52], [0.85, 1.04, 8.33], [1.27, 9.82, 3.4], [2.57, 3.47, 5.98], [9.7, 4.9, 5.96], [4.46, 4.84, 7.24], [8.43, 0.78, 4.23], [0.36, 1.74, 11.04], [10.86, 7.94, 9.44], [7.65, 7.03, 2.27], [4.71, 1.2, 6.16], [1.41, 3.22, 3.46], [6.29, 5.18, 9.28], [1.59, 7.17, 7.59], [6.09, 6.03, 3.71], [4.35, 0.06, 0.01], [10.67, 10.72, 9.87], [3.38, 4.76, 3.82], [8.29, 2.76, 5.98], [8.07, 4.25, 0.73], [0.13, 0.89, 3.09]], "Si": [[2.93, 10.61, 0.38], [7.76, 0.78, 0.84], [2.59, 6.11, 3.85], [7.63, 3.42, 7.34], [2.06, 10.14, 4.85], [9.88, 7.86, 4.54], [1.27, 7.48, 6.09], [7.75, 5.98, 3.58], [5.5, 10.99, 10.1], [6.01, 7.2, 2.52], [5.14, 9.8, 4.25], [3.85, 8.04, 1.81], [4.44, 0.89, 4.62], [7.23, 0.68, 3.16], [9.16, 3.7, 4.99], [4.99, 1.66, 7.66], [8.54, 6.02, 6.37], [8.49, 3.4, 2.02], [0.53, 11.1, 7.2], [10.0, 10.47, 0.14], [3.15, 3.88, 7.5], [5.83, 5.55, 7.78], [11.18, 2.56, 3.11], [0.91, 10.92, 2.24], [10.17, 6.75, 10.4], [2.75, 3.35, 4.4], [0.68, 0.61, 9.88], [7.59, 9.89, 10.0]], "Zr": [[0.75, 8.05, 1.86], [1.9, 8.38, 9.17], [8.18, 4.94, 10.07], [9.9, 8.82, 7.91], [10.09, 0.06, 4.89], [5.36, 9.02, 7.74]]}}, "density": {"method": "The volume that VASP's r²SCAN+rVV10 gave after the learned potential's quench.", "known_error": "It was 4% from the measured density (root mean square) in 45 oxide glasses and dense films.", "g_per_cm3": 2.75}, "thermal_conductivity": {"method": "Calculated by the harmonic theory of Allen and Feldman, in r²SCAN+rVV10 without spin, by our plane-wave PAW DFT code. That relaxed the cell's atoms again at its volume, to 0.003 eV/Å, and found its force constants by perturbation theory, at 500 eV and Γ. They were interpolated to 4×4×4 wavevectors, with the long-ranged forces of the Born charges. A mode's diffusivity sums its couplings to the others by the heat flux, and we gave that sum's delta function a Gaussian's standard deviation of 1.6 meV, which is four spacings of the lower half of the modes. The modes have Bose–Einstein statistics, and the structure is frozen at every temperature. Anharmonicity, the long free paths of sound waves, any electrons' heat and a film's interfaces are left out.", "known_error": "It usually reads low, and it failed its check on films. For about 55 bulk oxide glasses at room temperature, it gave a median 0.8 of the measured value, and 0.65 to 1.1 for eight in ten. About a quarter of those were measured as diffusivities, which we multiplied by our own heat capacities. For 19 oxide and nitride films the median was 0.8 too, but that range was 0.5 to 1.6, and it predicted the changes between one laboratory's films no better than assuming none. In–Zn and In–Ga–Zn oxides read 0.45 to 0.75, and no oxide of Hf or Zr could be checked. Other temperatures are nearly unchecked, and the cold values can be much lower still, as Si₃N₄'s was at 100 K.", "at_300_k_w_per_m_k": 0.758, "along_x_y_and_z_at_300_k_w_per_m_k": [0.801, 0.696, 0.778], "by_temperature_w_per_m_k": {"100 K": 0.363, "150 K": 0.512, "200 K": 0.619, "250 K": 0.698, "300 K": 0.758, "400 K": 0.842, "500 K": 0.896, "600 K": 0.93}}, "dielectric_response": {"method": "Perturbation theory in r²SCAN+rVV10 by our DFT code, on a shifted 2×2×2 mesh, with the ions' part from the harmonic modes at Γ. One soft mode can dominate that part in a cell.", "known_error": "These weren't themselves checked against measurements. In 356 oxide cells both constants were a median 2% above those of a method in VASP, whose static constant erred by about 25% against measured oxides. That one was 1.6 to 1.8 times too high for five of nine films with much La or Zr, and only 0.4 to 0.6 of the four highest measured constants, those of Nb₂O₅, SrTa₂O₆, LaLuO₃ and a bismuth borate.", "electronic_dielectric_constant": 2.81, "static_dielectric_constant": 6.02, "mean_born_charges_e": {"B": 1.88, "N": -2.11, "O": -1.82, "Si": 3.18, "Zr": 4.42}}, "notes_on_the_results": {"caution": ["In this cell, as last relaxed in r²SCAN+rVV10 by our DFT code, boron has only two neighbours within 2 Å at 1 of 2 sites. The learned potential's fast quench often leaves such atoms, which a real glass needn't have. In r²SCAN+rVV10, cells with them typically have a harmonic mode at 1,800 to 2,100 cm⁻¹, which cells without them lack."]}, "run_times": ["r²SCAN+rVV10 relaxation, perturbation theory with a field and Allen–Feldman sums in our DFT code (99 atoms): 508 s on 16 vCPUs (AMD EPYC)."]}